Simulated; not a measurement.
{"formula": "Nb3Ru2Au", "space_group": "P4/mmm", "property": "orbital make-up of the electronic states", "method": {"name": "r²SCAN, with Löwdin's projections of the states", "program": "our DFT code", "known_error": "In our tests on 61 crystals, our DFT code and VASP agreed within 0.05 eV on a centre and 1 point on a share nine times in ten, but another choice of orbitals often changes a share by 10 to 60% of itself, and typically moves a centre by 0.1 eV, or by 0.3 for an early metal's d and 0.7 for a metal's p."}, "notes": ["Our DFT code projects the states on free atoms' orbitals, made orthogonal by Löwdin's method, and our own script averages over energy, so counts and shares are approximate.", "A shell's centre is the mean energy of the middle 80% of its filled states, over all its element's atoms, and its marks are the means around their 10% and 90% points. Its count includes its share of the bonds, so a formally empty shell has one too.", "Energies are from the Fermi level, and states are counted down to −12 eV, or −17 for Nb 4d. A shell may have gaps between its marks, so its centre is a mean and needn't be a level. Weight in a distant band can pull a mark far out, and the centre too.", "Densities of states are of both spins, and are converged to about 5%, except beside narrow peaks and in dips. Those at the Fermi level are averaged over about 0.1 eV, so beside a steep edge they take in its tail.", "The rest of the states lies in shells that aren't named, such as most elements' outer s, or in no orbital, as between the atoms. Most metals' empty p shells aren't projected on, so their neighbours' counts and shares take in part of that weight.", "These states are calculated without spin–orbit coupling, which would split Au 5d."], "values": {"filled_shells": {"Nb 4d": {"electrons_per_atom": 4.1, "centre_eV": -2.76, "lower_mark_eV": -5.4, "upper_mark_eV": -0.4}, "Ru 4d": {"electrons_per_atom": 7.2, "centre_eV": -3.23, "lower_mark_eV": -5.0, "upper_mark_eV": -1.4}, "Au 5d": {"electrons_per_atom": 9.5, "centre_eV": -5.2, "lower_mark_eV": -6.2, "upper_mark_eV": -3.3}}, "states_at_the_fermi_level_per_eV_per_atom": 0.77, "mean_states_per_eV_per_atom_in_ranges_from_the_fermi_level": {"−1.5 to 0 eV": 0.73, "−0.3 to 0 eV": 0.75, "0 to 0.3 eV": 0.76, "0 to 1.5 eV": 1.07}, "shares_at_the_fermi_level_percent": {"Nb 4d": 61, "Ru 4d": 22, "Au 5d": 4, "the rest": 13}, "states_at_the_fermi_level_per_eV_per_atom_of_its_element": {"Nb 4d": 0.94, "Ru 4d": 0.51, "Au 5d": 0.18}}, "structure": {"cell": {"a": 3.009, "c": 10.927}, "sites": [["Nb", "1a", 0, 0, 0], ["Nb", "2g", 0, 0, 0.3135], ["Ru", "2h", 0.5, 0.5, 0.1443], ["Au", "1d", 0.5, 0.5, 0.5]], "relaxed_in": "r²SCAN", "starting_structure": "a calculated one from the Alexandria database"}, "ground_state": {"method": "r²SCAN", "program": "our DFT code", "energy_above_hull_meV_per_atom": 63, "magnetic_order": "none"}, "notes_on_the_results": {"notes": ["Within 1.5 eV of the Fermi level the density of states, per eV and atom and averaged over about 0.1 eV, is highest (1.39) at +1.15 eV. Within 1.5 eV of the Fermi level it is lowest (0.54) at −0.70 eV."]}, "run_times": {"this_property": ["Our DFT code, r²SCAN single point with density of states (6 atoms, 576 k-points, 2,904-point k-mesh for the density of states): 37 s on 4 vCPUs (AMD EPYC)."]}}